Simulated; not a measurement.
{"formula": "Ba3MgNb2O9", "space_group": "P-3m1", "property": "the electronic and static permittivities, Born charges and optical vibrations at Γ", "method": {"name": "the dielectric response, starting from the crystal as relaxed in HSE06", "program": "our DFT code", "run_in": "HSE06", "as_run": ["Our DFT code calculated the response to a field and the vibrations at Γ by perturbation theory in HSE06, for the relaxed crystal. The force constants come from a coarser k-mesh than usual, and are corrected by the change that r²SCAN shows between the two."], "by_quantity": ["birefringence: HSE06, of the electrons alone, at long wavelengths; in size", "refractive index: HSE06, of the electrons alone, at long wavelengths"], "in_general": "Perturbation theory gives the electronic permittivity and, except in most magnets, the Born charges. Where it can't take the ground state's functional, another stands in. Harmonic vibrations give the ions' part. Against measurements, r²SCAN's electronic permittivity was typically 5% off (HSE06's 2%), at worst 31% high or 66% low, and the top frequency 3%. Across 120 crystals, r²SCAN's static permittivity was typically 4% off below 20, and 21% above. Our DFT code gives the electrons' response and force constants. A repeat uses VASP. Our own scripts take slopes where runs give only forces or Berry phases, impose symmetry and sum rules, find the modes, and apply Gonze and Lee's formulas."}, "notes": ["Our DFT code calculated the response to a field and the vibrations at Γ by perturbation theory in HSE06, for the relaxed crystal. The force constants come from a coarser k-mesh than usual, and are corrected by the change that r²SCAN shows between the two."], "values": {"electronic_permittivity": 4.24, "static_permittivity": 41.8, "refractive_index": 2.059, "birefringence": 0.029, "lowest_optical_vibration_at_Γ_in_cm⁻¹": 97, "highest_vibration_at_Γ_without_the_longitudinal_shift_in_cm⁻¹": 806, "highest_vibration_at_Γ_with_the_longitudinal_shift_in_cm⁻¹": 809}, "structure": {"cell": {"a": 5.77, "c": 7.083}, "sites": [["Ba", "1a", 0, 0, 0], ["Ba", "2d", "1/3", "2/3", 0.3329], ["Mg", "1b", 0, 0, 0.5], ["Nb", "2d", "1/3", "2/3", 0.8215], ["O", "3e", 0.5, 0, 0], ["O", "6i", 0.1725, 0.8275, 0.6755]], "relaxed_in": "HSE06", "starting_structure": "a measured one from the Crystallography Open Database"}, "notes_on_the_results": {"notes": ["Electronic permittivity ε∞, with the ions held: 4.28 in the plane of a and b and 4.16 along c, with a mean of 4.24. Well below the gap and above the vibrations, the mean gives a refractive index of 2.059, and the birefringence is 0.029, with the lower index for a field along c.", "Born charges in e, as means over directions: Ba1 +2.73 (principal values +2.07, +3.06 and +3.06), Ba2 +2.78, Mg +2.81, Nb +6.49, O1 −2.92 (principal values −5.07, −1.87 and −1.81), O2 −2.56 (principal values −3.69, −1.99 and −1.98).", "Static permittivity, with the ions free and the cell held: 48.7 in the plane of a and b and 28.0 along c, with a mean of 41.8. Of the 37.6 that the ions add to the mean, 14.8 comes from the vibration at 132 cm⁻¹ (kinetic energy 49% O, 41% Ba and 10% Nb), 10.6 from that at 195 cm⁻¹ (56% O and 39% Nb) and 3.42 from that at 270 cm⁻¹ (51% Mg, 34% O and 14% Nb). The lowest vibration that adds 0.1 or more is at 97 cm⁻¹ (95% Ba), and adds 0.77. The polar vibrations' mean frequency, weighted by what each adds and taken over inverse squares, is 156 cm⁻¹.", "Optical vibrations at Γ, without the longitudinal shift, run from 97 to 806 cm⁻¹, and number 42. The lowest one's kinetic energy is 95% Ba, and the highest one's 99% O. With the field that a long polar wave brings, the highest frequency in any direction is 809 cm⁻¹."]}, "run_times": {"this_calculation": ["Our DFT code, HSE06 DFPT Γ-point phonons with their ground state (15 atoms, 18 k-points): 2.5 min on 16 vCPUs (Intel Xeon).", "Our DFT code, r²SCAN DFPT Γ-point phonons with their ground state (15 atoms, 18 k-points): 32 s on 4 vCPUs (Intel Xeon).", "Our DFT code, r²SCAN DFPT Γ-point phonons with their ground state (15 atoms, 4×4×4 k-mesh): 22 s on 16 vCPUs (Intel Xeon).", "Our DFT code, HSE06 single point (15 atoms, 18 k-points): 13 s on 16 vCPUs (AMD EPYC).", "Our DFT code, HSE06 DFPT permittivity and Born charges with their ground state (15 atoms, 18 k-points, 32-point k-mesh for the field's response in a reduced basis, 2×2×2 k-mesh for the exact exchange in that response): 15 min on 16 vCPUs (AMD EPYC).", "Together these used 4.9 vCPU-hours."]}}